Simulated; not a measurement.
{"formula": "BaMnSbF", "space_group": "P4/nmm", "property": "electronic permittivity and Born charges", "method": {"name": "HSE06 perturbation theory, with the ions held, on the structure from r²SCAN+rVV10, in its magnetic order", "program": "dft", "known_error": "In our tests of HSE06 on 15 magnetic insulators, beside four in which it gave no value or didn't finish, the electronic permittivity was typically 6% from the measured one, and no crystal's mean error was much over 10%, except in two compounds of Eu, whose values were 20 and 51% too high."}, "notes": ["The structure's stability wasn't tested in HSE06.", "The values leave out spin–orbit coupling.", "The remaining notes are on the crystal's structure and ground state.", "Without a U, the gap in r²SCAN+rVV10 of a compound with moments on an open d shell can be several times too narrow.", "With spin–orbit coupling a gap in r²SCAN+rVV10 is usually too narrow, so it needn't be nearer the real one than the gap without.", "r²SCAN+rVV10 can choose the wrong magnetic order, or give one to a crystal that really has none."], "caution": "Some of these results are doubtful; see the notes after them.", "values": {"electronic_permittivity": null, "refractive_index": null, "principal_refractive_indices": null, "birefringence": null, "reflectance_below_the_gap": null, "electronic_polarisability_Å3_per_formula_unit": null, "electronic_permittivity_tensor": null, "born_charges_e": null}, "structure": {"origin_choice": 2, "cell": {"a": 4.46, "c": 9.724}, "sites": [["Ba", "2c", 0.25, 0.25, 0.3535], ["Mn", "2a", 0.75, 0.25, 0], ["Sb", "2c", 0.25, 0.25, 0.8338], ["F", "2b", 0.75, 0.25, 0.5]], "relaxed_in": "r²SCAN+rVV10", "starting_structure": "a calculated one from the Materials Project"}, "ground_state": {"method": "r²SCAN+rVV10", "program": "dft", "energy_above_hull_meV_per_atom": 0, "magnetic_order": "antiferromagnetic"}, "notes_on_the_results": {"notes": ["The numbers that follow are only as calculated, and are too unsure to count as results. The response to a field didn't converge with the k-points of our usual mesh, and a run on a finer one gave no result.", "Electronic permittivity ε∞, with the ions held: 7.41 in the plane of a and b and 4.82 along c, with a mean of 6.55. Well below the gap and above the vibrations, the mean gives a refractive index of 2.559, and the birefringence is 0.527, with the lower index for a field along c.", "Born charges in e, as means over directions: Ba +3.05 (principal values +2.74, +2.74 and +3.66), Mn +1.09 (principal values +0.29, +1.49 and +1.49), Sb −2.26 (principal values −2.71, −2.71 and −1.34), F −1.88 (principal values −2.60, −1.52 and −1.52).", "Where the gap without exact exchange is narrow or closed, as it is here, HSE06's electronic permittivity can be far off."]}, "run_times": {"this_property": ["HSE06 single point (8 atoms, 75 k-points, spin-polarised): 2.7 min on 16 vCPUs (AMD EPYC).", "HSE06 DFPT permittivity and Born charges with their ground state (8 atoms, 75 k-points, spin-polarised): 12 min on 16 vCPUs (AMD EPYC).", "HSE06 DFPT permittivity and Born charges with their ground state, unfinished (8 atoms, 216 k-points, spin-polarised): 5.0 h on 16 vCPUs (AMD EPYC).", "Together these used 84 vCPU-hours."]}}